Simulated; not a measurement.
{"formula": "Bi2Ti2O7", "space_group": "C2/m", "property": "point defect", "of": {"defect": "Al on Ti's site"}, "method": {"name": "HSE06 supercell at one k-point, with the atoms held where r²SCAN left them after a search in PBEsol, and corrected for its size", "program": "VASP 6.6.1, with our DFT code for the band gap and the permittivities, and pydefect 0.10.1 for the correction", "known_error": "Only two deep acceptors' levels were checked, which were 0.06 and 0.13 eV deeper than measured."}, "notes": ["Charges from +3 to −1 were calculated, in a supercell of 66 atoms whose images lie 9.7 Å apart. There, at one mean-value k-point, away from Γ, VASP relaxed 15 defect structures with PBEsol, and then, with r²SCAN, the best at each charge that the defect held. A relaxation stops, often at its first step in the second functional, once it is predicted to gain under 4 meV more in the first or 8 meV in the second, and that gain is counted. One that runs out of steps may have up to 50 meV left. The size correction (after Kumagai and Oba) uses a static permittivity of 14 to 42 by axis.", "This Al has no valence electron left to give once the defect's charge is −1, so at +1 the further holes are on the host's atoms. Only the nearest neighbours are listed, so longer bonds may be left out.", "In such a compound of Bi and Ti, HSE06's gap may be too wide as well as too narrow, and the levels' depths err with it.", "The remaining notes are on the crystal's structure and ground state.", "With spin–orbit coupling a gap in r²SCAN is usually too narrow, so it needn't be nearer the real one than the gap without."], "structure": {"cell": {"a": 7.598, "b": 8.203, "c": 5.18, "beta": 96.2}, "sites": [["Bi", "4g", 0, 0.2845, 0], ["Ti", "4i", 0.2391, 0, 0.4594], ["O", "2c", 0, 0, 0.5], ["O", "4i", 0.3922, 0, 0.7719], ["O", "8j", 0.2254, 0.3279, 0.7408]], "relaxed_in": "r²SCAN", "starting_structure": "a calculated one from the Alexandria database"}, "values": {"host_band_gap_eV": 3.86, "stable_charges": [1, -1], "transition_levels": [{"charges": "+1/-1", "above_valence_band_eV": 0.85, "below_conduction_band_eV": 3.0}]}, "ground_state": {"method": "r²SCAN", "program": "our DFT code", "energy_above_hull_meV_per_atom": 47, "magnetic_order": "none"}, "notes_on_the_results": {"notes": ["VASP then ran HSE06 on four of the defect's structures and on the perfect cell, with the atoms held. Those are the states that were stable in r²SCAN or might become so, and the hybrid hasn't tested any other charge. The valence-band top is the perfect cell's highest level, moved by r²SCAN's step from its k-point to the true top, and the gap of 3.9 eV is HSE06's by our DFT code. These values leave out spin–orbit coupling, which narrows the ground state's gap by 0.32 eV.", "As the Fermi level rises through the gap, the defect's charge goes from +1 to −1. (+1/−1) lies 0.85 eV above the valence-band top and 3.00 eV below the conduction-band bottom. It takes more than one electron at once (negative U), and there the charge 0 lies 0.61 eV higher.", "Counting from the valence-band top, the study from r²SCAN's energies, in the same gap, has (+1/−1) at 0.64 eV.", "At a charge of −1, it has 4 O at 1.78 to 1.81 Å, where Ti had 4 O at 1.79 to 1.89 Å. At a charge of +1, it has 5 O at 1.76 to 1.95 Å, where Ti had 4 O at 1.79 to 1.89 Å, and lies 0.8 Å off the site, and one O atom has moved 0.9 Å towards the defect's site, and two O have formed a bond of 1.53 Å.", "The remaining notes are on the crystal's structure and ground state.", "Another structure of this formula, one from the Materials Project in space group Pna2_1, lies 29 meV per atom below the crystal.", "Without spin–orbit coupling, a wide gap in r²SCAN of an oxide of Bi is typically within about 10% of the measured edge of absorption."]}, "run_times": {"this_property": ["Our DFT code, r²SCAN single point (11 atoms, 54 k-points): 7 s on 4 vCPUs (AMD EPYC).", "Our DFT code, HSE06 single point with band energies (11 atoms, 36 k-points, bands at 4 k-points): 45 s on 16 vCPUs (AMD EPYC).", "Our DFT code, r²SCAN single point with band energies (11 atoms, 128 k-points, bands at 4 k-points): 8 s on 4 vCPUs (AMD EPYC).", "Our DFT code, r²SCAN DFPT Γ-point phonons, permittivity and Born charges with their ground state (11 atoms, 54 k-points, further k-points of its own for the field's response): 20 s on 16 vCPUs (AMD EPYC).", "pydefect, finite-size charge corrections, 22 runs: 2 to 4 s each on 4 vCPUs (AMD EPYC), summing to 50 s.", "Its runs, timed or not, include those on the perfect crystal, and the semilocal search for the defect's structures."]}}